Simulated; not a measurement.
{"formula": "Sr2GeCl6", "space_group": "P2_1/c", "property": "band gap", "method": {"name": "HSE06, without phonons or spin–orbit coupling, but for the values that name the coupling", "program": "dft"}, "notes": ["HSE06's band edges were sought on its k-mesh, at points where the ground state's bands lie at or near their edges, and where its own levels pointed to a narrower gap. So a place that symmetry doesn't fix is usually taken from those bands, and is only rough.", "Coordinates of k are in the reciprocal axes of the conventional cell."], "values": {"band_gap_eV": 4.57, "gap_type": "indirect", "valence_top_at": "Γ", "conduction_bottom_at": "zone-boundary point k = (0.5, 0, 0)", "least_direct_gap_eV": 4.67, "least_direct_gap_at": "near k = (0.21, 0, 0.1)", "band_gap_with_spin_orbit_eV": 4.55}, "structure": {"cell": {"a": 6.505, "b": 7.664, "c": 11.283, "beta": 123.8}, "sites": [["Sr", "4e", 0.286, 0.1116, 0.7462], ["Ge", "2a", 0, 0, 0], ["Cl", "4e", 0.1363, 0.0374, 0.2641], ["Cl", "4e", 0.2178, 0.6892, 0.0594], ["Cl", "4e", 0.4005, 0.1715, 0.0623]], "relaxed_in": "r²SCAN+rVV10", "starting_structure": "a calculated one from the Alexandria database"}, "ground_state": {"method": "r²SCAN+rVV10", "program": "dft", "energy_above_hull_meV_per_atom": 46, "band_gap_eV": 3.9, "magnetic_order": "none"}, "notes_on_the_results": {"notes": ["The gap with spin–orbit coupling is HSE06's, less the 0.02 eV that the coupling takes from the gap in r²SCAN on this structure."], "on_the_method": {"known_error": "In our tests on ten ionic halides to which it gave 4 to 6 eV, HSE06 was 1.1 to 2.6 eV narrower than the measured band gap."}}, "run_times": {"this_property": ["HSE06 single point with band energies (18 atoms, 12 k-points, bands at 7 k-points): 27 s on 16 vCPUs (Intel Xeon).", "r²SCAN single point (18 atoms, 24 k-points): 16 s on 4 vCPUs (Intel Xeon).", "r²SCAN single point (18 atoms, 90 k-points): 5 s on 16 vCPUs (AMD EPYC).", "r²SCAN single point with band energies, 2 runs (18 atoms, 24 k-points): 20 s (bands at 31 k-points) and 22 s (bands at 74 k-points) on 16 vCPUs (Intel Xeon).", "r²SCAN+SOC single point with band energies (18 atoms, 24 k-points, with a search for the band edges over many further k-points): 24 s on 16 vCPUs (Intel Xeon).", "Together these used 27 vCPU-minutes.", "Of these, the runs added for a study of the band edges with spin–orbit coupling (methods run: r²SCAN, r²SCAN+SOC) used 20 vCPU-minutes.", "A calculation may also rest on runs that weren't added for it."]}}